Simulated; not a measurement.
{"formula": "Cu2Ga2Se3S", "space_group": "C2", "property": "surface energy and band edges", "of": {"face": "(1 1 0)", "terminations": ["S, with Ga at 0.57 Å beneath it as cut", "Cu, with Se at 0.65 Å beneath it as cut"]}, "method": {"name": "r²SCAN on a slab, with HSE06 for the band edges that are marked so", "program": "dft", "known_error": "In our tests on ten faces, ionisation energies were on average 0.4 eV off in HSE06 and 0.8 in r²SCAN, and up to 1.1 and 1.7 too low (MgO), and seven faces' affinities 0.3 and 0.4 eV off on average, and up to 0.9 and 1.2; the surface energy is untested."}, "notes": ["The cut breaks 5.9 Cu–S (2.27 Å), 2.9 Cu–Se (2.42 Å) and 2.9 Ga–Se (2.42 Å) bonds per nm², for the two new faces together.", "The slab's two sides differ, so its energy and stress are their means, and any pair of numbers is in the order of the terminations.", "The slab is bare and stoichiometric. A learned potential (PET-OMat) chose its cut and starting positions, from which r²SCAN relaxed it, with its middle held. A reconstruction may have been missed.", "The remaining notes are on the crystal's structure and ground state.", "r²SCAN puts Cu's and Ag's filled d levels too high, so such a compound's gap is typically 0.6 to 1.1 eV too narrow, and can close."], "caution": "Some of these results are doubtful; see the notes after them.", "values": {"mean_surface_energy_J_per_m2": 0.51, "ionisation_energy_eV": [5.28, 4.98], "electron_affinity_eV": [4.55, 4.24], "ionisation_energy_hse06_eV": [5.85, 5.52], "electron_affinity_hse06_eV": [4.31, 3.98], "mean_tensile_surface_stress_averaged_over_directions_N_per_m": -0.1, "outer_atoms_move_out_from_slab_middle_A": [{"S": -0.1}, {"Cu": -0.91}]}, "structure": {"cell": {"a": 12.236, "b": 5.542, "c": 5.526, "beta": 116.53}, "sites": [["Cu", "4c", 0.1177, 0, 0.8518], ["Ga", "4c", 0.1232, 0.4804, 0.3787], ["Se", "2a", 0, 0.7396, 0], ["Se", "4c", 0.2502, 0.735, 0.7568], ["S", "2b", 0, 0.2409, 0.5]], "relaxed_in": "r²SCAN", "starting_structure": "a calculated one from the Open Quantum Materials Database", "slab": {"atoms": 40, "thickness_A": 24.7, "surface_cell": {"a": 5.53, "b": 6.72, "gamma": 114.0}}}, "ground_state": {"method": "r²SCAN", "program": "dft", "energy_above_hull_meV_per_atom": 4, "magnetic_order": "none"}, "notes_on_the_results": {"notes": ["Relaxing moves Cu atoms by up to 1.2 Å, so the values are of a face that has rearranged, and may no longer end as it was cut.", "Another cut of this face gives 0.46 J/m², as the mean of its two sides."]}, "run_times": {"this_property": ["The learned potential PET-OMat, first guess at the structure, which DFT may not use (8 atoms): 9 s on 4 vCPUs (AMD EPYC).", "The learned potential PET-OMat, screening and relaxations of candidate slabs, 3 runs (at most 128 atoms): from 40 s (1 face) to 2.8 min (15 faces) on 16 vCPUs (Intel Xeon), summing to 4.1 min.", "r²SCAN single point, 15 runs (cell with vacuum): from 29 s (24 atoms, 25 k-points) to 86 s (40 atoms, 25 k-points) on 16 vCPUs (AMD EPYC), summing to 14 min.", "r²SCAN single point, 8 runs: from 35 s (8 atoms, 210 k-points) to 43 s (24 atoms, 9 k-points, cell with vacuum) on 4 vCPUs (AMD EPYC), summing to 5.2 min.", "r²SCAN relaxation in a fixed cell, 10 runs (16 k-points, cell with vacuum): from 27 s (24 atoms, 4 steps) to 66 s (40 atoms, 6 steps) on 16 vCPUs (AMD EPYC), summing to 7.8 min.", "r²SCAN single point with band energies, 5 runs (40 atoms, cell with vacuum): from 85 s (25 k-points, bands at 20 k-points) to 1.8 min (30 k-points, bands at 29 k-points) on 16 vCPUs (AMD EPYC), summing to 8.4 min.", "r²SCAN single point with band energies, 2 runs (8 atoms, bands at 1 k-point): 16 s (135 k-points) and 17 s (5×5×5 k-mesh) on 4 vCPUs (AMD EPYC).", "HSE06 single point (8 atoms, 5×5×5 k-mesh): 66 s on 16 vCPUs (Intel Xeon).", "HSE06 single point, 5 runs (24 atoms, 9 k-points, cell with vacuum): 9.2 to 11 min each on 16 vCPUs (AMD EPYC), summing to 50 min.", "Together these used 23 vCPU-hours.", "These runs were for 5 cuts of its faces together."]}}